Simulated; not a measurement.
{"formula": "Sr3InCrO6", "space_group": "R-3c", "property": "vacancy", "of": {"defect": "In vacancy", "charge": 0}, "method": {"name": "r²SCAN+U (U = 1 eV on Cr) supercell, relaxed in a fixed cell", "program": "dft", "known_error": ""}, "notes": ["It is in an antiferromagnetic supercell of 88 atoms that repeats every 11.2 Å.", "In the compound the chemical potential of In is at most its element's, and wherever it is lower, the vacancy costs less by as much.", "Only the neutral defect was calculated, though in a crystal with a gap a charged one may cost less.", "The remaining notes are on the crystal's structure and ground state.", "In our tests on oxides, the gap in r²SCAN with a U missed measured ones by 0.5 eV on average, and was about as often too wide as too narrow.", "r²SCAN+U can choose the wrong magnetic order, or give one to a crystal that really has none."], "caution": "Some of these results are doubtful; see the notes after them.", "structure": {"cell": {"a": 9.693, "c": 11.171}, "sites": [["Sr", "18e", 0.366, 0, 0.25], ["In", "6a", 0, 0, 0.25], ["Cr", "6b", 0, 0, 0], ["O", "36f", 0.0206, 0.1728, 0.3886]], "relaxed_in": "r²SCAN+U (U = 1 eV on Cr)", "starting_structure": "a calculated one from the Materials Cloud three-dimensional crystals database, as copied in the data set Massive Atomic Diversity"}, "values": {"formation_energy_with_its_atom_put_in_its_element_eV": 4.2, "element_as": "tetragonal In (space group I4/mmm)", "change_of_net_moment_muB": 1.0}, "ground_state": {"method": "r²SCAN+U", "program": "dft", "energy_above_hull_meV_per_atom": 0, "magnetic_order": "antiferromagnetic"}, "notes_on_the_results": {"notes": ["Those differ slightly, which adds to the error of any difference between the runs, and can by itself fail a check.", "Relaxing moves the nearest atoms: 6 O by 0.15 Å outwards on average.", "The crystal's gap in r²SCAN+U is 2.64 eV, and the vacancy leaves 2.0 empty states in it, about 0.7 eV above the valence band, and 3.0 empty states in it, about 1.5 eV above the valence band. Its filled levels lie up to about 0.1 eV above the valence band.", "If In's charge in the crystal is +3, as was assumed, its vacancy leaves three holes. A U can hold them on single atoms, so relaxations were started with them on chosen atoms, and with none chosen. In the lowest, they go mainly to 2 Cr at 2.8 Å from the empty site. The moment within those atoms' spheres is 0.9 to 1.6 μB, against 2.4 in the crystal. Of the three starts, two ended in that state. The start with none chosen ended with them partly on 2 Cr at 2.8 Å, 0.19 eV higher. No start put a lone hole on a single anion. Other placements may be lower.", "A learned potential (PET-OMat) gave DFT its first guess, and found no other low minimum by pushing the atoms around this vacancy. Three further starting structures for DFT had a new bond between two of the vacancy's anions, or one anion moved into the empty site. Those gave no clearly lower form. Also relaxed: the same site from a starting structure with bonded anions, 2.43 eV higher (its largest move is O's 0.97 Å and its shortest new contact is O–O at 1.49 Å)."]}, "run_times": {"this_property": ["The learned potential PET-OMat, relaxations of a supercell with a vacancy (87 atoms, 1 defect position): 75 s on 16 vCPUs (AMD EPYC).", "r²SCAN+U relaxation in a fixed cell, 12 runs (4 k-points, spin-polarised): from 48 s (88 atoms, 5 steps) to 8.2 min (87 atoms, 29 steps) on 16 vCPUs (AMD EPYC), summing to 50 min.", "r²SCAN+U single point (22 atoms, 16 k-points, spin-polarised): 16 s on 4 vCPUs (AMD EPYC).", "r²SCAN+U single point, 2 runs (spin-polarised): 12 s (22 atoms, 108 k-points) and 3.2 min (87 atoms, 3×3×3 k-mesh) on 16 vCPUs (AMD EPYC).", "r²SCAN+U relaxation in a fixed cell (87 atoms, 4 k-points, spin-polarised, 6 steps): 7.5 min on 16 vCPUs (AMD EPYC).", "Together these used 16 vCPU-hours.", "Its runs, timed or not, include those on the perfect crystal, but not any shared ones behind its element's energy."]}}